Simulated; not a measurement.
{"formula": "Rb4Pa3NpO12", "space_group": "Im-3m", "property": "relaxed structure and formation energy", "method": {"name": "r²SCAN", "program": "dft", "known_error": "On compounds of Pa to Cm in our tests, with or without rVV10, it missed over 50 measured formation enthalpies by 0.07 to 0.08 eV per atom and 147 volumes by 2.2% on average."}, "notes": ["A learned potential took the relaxation's first steps, and DFT finished it. No distortion of lower symmetry was looked for, except any that an order of spins or orbitals brings, so the crystal may be unstable against one.", "The values with spin–orbit coupling rest on a further run, with no atom moved and the spins started along c. All the others leave it out. With Pa to Cm we haven't tested the coupling's effect on the formation energy against measurement, and it can differ much between functionals and between programs.", "The hull is built from a list of measured and predicted phases of these elements, in the same method. Most of those were relaxed by a learned potential and then loosely by DFT, which in a few left the potential's cell as it was.", "In our tests the cohesive energies of Th to Cm missed by up to 1 eV per atom.", "A label such as O1 counts that element's sites, in the structure's order.", "The formation energy is relative to bcc Rb, tetragonal Pa, α-Np and O₂ molecules.", "Our list of phases has no other structure of this formula, so none was compared.", "Few compounds of Pa have been made, so a missing competing phase is likelier than usual.", "A partly filled 5f shell has several states in r²SCAN, and a calculation can end in one that is up to 0.1 eV per atom above the lowest, with another gap and another ranking of the magnetic orders.", "The moments on neptunium are the spins alone, without the orbital moment, which opposes the spin and is usually as large or larger. The real moments on neptunium, and their order, may be quite different, or they may vanish.", "Protactinium and neptunium have no stable isotopes, so this crystal is radioactive.", "With spin–orbit coupling a gap in r²SCAN is usually too narrow, so it needn't be nearer the real one than the gap without.", "r²SCAN can choose the wrong magnetic order, or give one to a crystal that really has none."], "caution": "Some of these results are doubtful; see the notes after them.", "structure": {"cell": {"a": 8.735}, "sites": [["Rb", "8c", 0.25, 0.25, 0.25], ["Pa", "6b", 0, 0.5, 0.5], ["Np", "2a", 0, 0, 0], ["O", "12d", 0.25, 0, 0.5], ["O", "12e", 0.2481, 0, 0]], "relaxed_in": "r²SCAN", "before_relaxation": {"source": "a calculated one from the Alexandria database", "space_group": "Im-3m", "cell": {"a": 8.782}, "sites": [["Rb", "8c", 0.25, 0.25, 0.25], ["Pa", "6b", 0, 0.5, 0.5], ["Np", "2a", 0, 0, 0], ["O", "12d", 0.25, 0, 0.5], ["O", "12e", 0.2479, 0, 0]]}}, "values": {"formation_energy_eV_per_atom": -3.255, "energy_above_hull_meV_per_atom": 13, "cohesive_energy_eV_per_atom": 6.28, "band_gap_eV": 1.21, "density_g_per_cm3": 7.29, "volume_Å3_per_atom": 16.66, "magnetic_order": "antiferromagnetic", "kind_of_order_is_decided_in_this_method": true, "net_moment_μB_per_formula_unit": 0.0, "formation_energy_with_spin_orbit_eV_per_atom": -3.277, "band_gap_with_spin_orbit_eV": 1.03, "dimensions_of_bonding": 3, "is_polar": false, "nearest_neighbours_Å": {"Np–O": 2.17, "Pa–O": 2.18, "Rb–O": 3.09}, "neighbours": {"Rb": "12 O at 3.09 Å [RbO₁₂ cuboctahedron]", "Pa": "6 O (4 at 2.18 and 2 at 2.20 Å) [PaO₆ octahedron]", "Np": "6 O at 2.17 Å [NpO₆ octahedron]", "O1": "2 Pa at 2.18 Å (180° apart) and 4 Rb at 3.09 Å", "O2": "1 Np at 2.17 Å, 1 Pa at 2.20 Å and 4 Rb at 3.09 Å"}, "shortest_distances_of_other_pairs_Å": {"Rb–Pa": 3.78, "Rb–Np": 3.78}, "lowest_mixture_of_other_formulas": [{"formula": "RbPaO3", "space_group": "Pm-3m", "share_of_atoms": 0.75, "formation_energy_eV_per_atom": -3.357, "structure_is_from": "the Materials Project"}, {"formula": "Rb2NpO4", "space_group": "I4/mmm", "share_of_atoms": 0.175, "formation_energy_eV_per_atom": -2.708, "structure_is_from": "the Materials Project"}, {"formula": "NpO2", "space_group": "Fm-3m", "share_of_atoms": 0.075, "formation_energy_eV_per_atom": -3.689, "structure_is_from": "the Materials Project"}], "energy_above_that_mixture_meV_per_atom": 13}, "notes_on_the_results": {"notes": ["Through its 6 O, Pa shares corners with 4 Pa (Pa–O–Pa 180°) and 2 Np. Through its 6 O, Np shares corners with 6 Pa. That count leaves out Rb.", "In its magnetic order, a distortion strains the crystal by up to 0.2% and shifts atoms by up to 0.08 Å, which is averaged out in the structure that is given. Before that averaging, Np has 6 O (4 at 2.12 and 2 at 2.25 Å).", "Whether the band gap is direct is left open, since the calculated cell, of 40 atoms, is nearly 8 copies of a smaller one, whose bands it folds together. r²SCAN puts the filled 5f levels of neptunium too high and the empty ones too low, so the real gap may be much wider than r²SCAN's, as it was by 1.5 to 2 eV in our tests of three dioxides.", "Its band edges weren't searched for again with spin–orbit coupling, so its gap with that may be too wide."]}, "run_times": {"relaxation_and_ground_state": ["The learned potential PET-OMat, first guess at the structure, which DFT may not use (20 atoms): 10 s on 4 vCPUs (AMD EPYC).", "r²SCAN single point, 10 runs (20 atoms): from 36 s (5×5×5 k-mesh, light settings) to 79 s (4×4×4 k-mesh, spin-polarised, light settings) on 4 vCPUs (Intel Xeon), summing to 10 min.", "r²SCAN single point, 10 runs (spin-polarised): from 11 s (40 atoms, 54 k-points, light settings) to 6.8 min (40 atoms, 64 k-points, light settings) on 16 vCPUs, summing to 14 min.", "r²SCAN relaxation, 3 runs (spin-polarised): from 22 s (20 atoms, 5×5×5 k-mesh, 4 steps) to 96 s (40 atoms, 18 k-points, 11 steps) on 16 vCPUs (AMD EPYC), summing to 2.5 min.", "r²SCAN single point with band energies, 3 runs (40 atoms, spin-polarised): from 96 s (16 k-points, bands at 13 k-points) to 3.5 min (75 k-points, bands at 39 k-points) on 16 vCPUs (Intel Xeon), summing to 8.6 min.", "r²SCAN+SOC single point with band energies (40 atoms, 16 k-points, bands at 13 k-points): 5.9 min on 16 vCPUs (AMD EPYC).", "Together these used 8.8 vCPU-hours."]}}